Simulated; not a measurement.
{"formula": "LaSF", "space_group": "P4/nmm", "property": "large polarons", "method": {"name": "r²SCAN, by Fröhlich's model and Feynman's solution of it, from the band masses, the Born charges and the vibrations at Γ", "program": "dft", "known_error": "In our tests on six simple semiconductors and halides, the electrons' coupling lay within 20% of the value that follows from measurements in five (listed by Devreese, arXiv:cond-mat/0004497) and was half of it in CuCl (whose measured phonon we took from memory), and holes, edges of d or f bands and compounds of Pb, Bi or Po weren't tested."}, "notes": ["Masses are in electron masses, at the polar phonons' energy from each band edge, and α is the Fröhlich coupling. The model leaves out short-range forces, which can trap a carrier whatever its α.", "The remaining notes are on the crystal's structure and ground state.", "The gap in r²SCAN is typically 20 to 30% too narrow, by our tests."], "caution": "The crystal's structure or ground state is in some doubt; see the notes after the results.", "values": {"electron_frohlich_coupling": 1.74, "electron_polaron_binding_meV": 75, "electron_polaron_mass_m_e": 0.69, "hole_frohlich_coupling": 3.1, "hole_polaron_binding_meV": 136, "hole_polaron_mass_m_e": 3.4, "mean_longitudinal_polar_phonon_meV": 42}, "structure": {"origin_choice": 2, "cell": {"a": 4.055, "c": 6.972}, "sites": [["La", "2c", 0.25, 0.25, 0.2299], ["S", "2c", 0.25, 0.25, 0.6517], ["F", "2a", 0.75, 0.25, 0]], "relaxed_in": "r²SCAN", "starting_structure": "a measured one from the Crystallography Open Database"}, "ground_state": {"method": "r²SCAN", "program": "dft", "energy_above_hull_meV_per_atom": 0, "magnetic_order": "none"}, "notes_on_the_results": {"notes": ["ε∞ is 5.20 and ε₀ is 17.0, and 1/ε∞ − 1/ε₀, as a mean over directions, is 0.134. The longitudinal polar modes that screen most lie between 38 and 48 meV.", "Electrons, at Γ: the conductivity mass is 0.49, and α uses ⟨√m⟩² = 0.51. Summed over the polar modes, α is 1.74, and with a mean phonon of 42 meV the length √(ħ/2mω) is 13.3 Å. The polaron is bound by 75.4 meV, and its mass is 0.69.", "Holes, at Γ: the conductivity mass is 1.4, and α uses ⟨√m⟩² = 1.7. Summed over the polar modes, α is 3.10, and with a mean phonon of 42 meV the length √(ħ/2mω) is 7.3 Å. The polaron is bound by 136 meV, and its mass is 3.4. With the band's anisotropy, the coupling adds to the polaron's mass, to first order, as α = 4.11 would in a round band. By direction and band, the masses run from about 0.50 to 3.9 or more, so one mass stands for them only roughly.", "Each band within 0.12 eV of an edge is calculated out to 0.4 Å⁻¹ from it, and interpolated smoothly between the calculated directions. The conductivity mass is from the carriers' mean squared speed in those bands, by Boltzmann's weights. Their kT is set to two fifths of the phonons' energy, so that a parabolic band's current would be carried at that energy.", "For the coupling and the range of masses, a band is taken as a parabola in each direction, which understates α and the polaron's mass where it flattens further out. Where it doesn't reach the phonons' energy, the parabola is fitted where it comes nearest to that, and is rough. In the coupling, a split-off band counts by its Boltzmann factor at 300 K, or is left out if it's over 0.04 eV away and flat in some direction. A polaron's mass is the conductivity mass times the factor that Feynman's whole solution gives for the ellipsoid that best fits its band.", "The remaining notes are on the crystal's structure and ground state.", "Learned potentials relaxed some other structures of this formula and put them higher, and DFT didn't calculate them, so one may still be lower."]}, "run_times": {"this_property": ["r²SCAN DFPT Γ-point phonons, permittivity and Born charges with their ground state (6 atoms, 128 k-points, 128-point k-mesh for the density and further k-points of its own for the field's response): 39 s on 4 vCPUs (AMD EPYC).", "r²SCAN single point with band energies, 4 runs (6 atoms, 72 k-points): from 4 s (bands at 3 k-points) to 6 s (bands at 49 k-points) on 4 vCPUs (AMD EPYC), summing to 19 s.", "Together these used 3.9 vCPU-minutes."]}}